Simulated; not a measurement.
{"formula": "YTiCo11", "space_group": "Imm2", "property": "magnetocrystalline anisotropy and orbital moments", "method": {"name": "r²SCAN with spin–orbit coupling, in the projected form, by second variation, summed by tetrahedra, without the spins' canting", "program": "dft", "known_error": "On 20 ferromagnetic metals in our tests, given their measured structures and orders, it had the measured easy direction for 16 and the anisotropy constant within a factor of two for 10, but another order can reverse its sign. r²SCAN has no unique form for spins that can tilt. On 60 random magnets with small cells, in the DFT code but with smearing, older PAW data and coarser k-meshes, the spin–orbit part in its multicollinear form, which we trust less, differed from the projected form's by a median of 21%, and had the other sign for 6."}, "notes": ["The anisotropy field is 2K/M, the magnetic hardness is √(K/μ₀M²), and the bound on the energy product is for a coercivity as large as that field.", "The anisotropy is for 0 K, and includes the dipolar energy. We haven't tested the orbital moments against measurements.", "An element's sites are numbered as they come in the structure.", "The remaining notes are on the crystal's structure and ground state.", "r²SCAN puts the magnetic metals Cr, Fe and Co too low in energy beside many of their compounds, so one that has been made can seem unstable, most of all where that element is among its competing phases.", "r²SCAN can give a metal moments that are too large, or that the real one lacks, and can choose the wrong order."], "values": {"anisotropy_constant_MJ_per_m3": 0.66, "anisotropy_energy_meV_per_magnetic_atom": 0.061, "easy_axis": "c", "hard_axis": "b", "direction_is_clear_of_the_k_point_error": true, "anisotropy_field_T": 1.3, "magnetic_hardness_parameter": 0.72, "bound_on_the_energy_product_kJ_per_m3": 315, "spin_magnetisation_T": 1.26, "orbital_moments_μB": {"spins along c": {"Y": -0.021, "Ti": -0.024, "Co1": 0.064, "Co2": 0.08, "Co3": 0.08, "Co4": 0.097, "Co5": 0.097, "Co6": 0.073}, "spins along a": {"Y": -0.018, "Ti": -0.025, "Co1": 0.071, "Co2": 0.076, "Co3": 0.085, "Co4": 0.078, "Co5": 0.096, "Co6": 0.082}}}, "measured": ["Measured on YCo11Ti (ThMn12 type, I4/mmm): magnetic anisotropy constant -0.47 MJ/m³.", "Measured on YCo11Ti (I4/mmm): saturation magnetisation 0.93 T (298 K, spontaneous magnetic polarisation Js).", "Measured on YCo11Ti (ThMn12 type, I4/mmm): saturation magnetisation 0.93 T (298 K, spontaneous polarisation Js)."], "structure": {"cell": {"a": 4.631, "b": 8.353, "c": 8.349}, "sites": [["Y", "2a", 0, 0, 0], ["Ti", "2a", 0, 0, 0.3751], ["Co", "2a", 0, 0, 0.6555], ["Co", "2b", 0, 0.5, 0.2743], ["Co", "2b", 0, 0.5, 0.7274], ["Co", "4d", 0, 0.2767, 0.5069], ["Co", "4d", 0, 0.3597, 0.0064], ["Co", "8e", 0.2478, 0.2456, 0.7534]], "relaxed_in": "r²SCAN", "starting_structure": "a calculated one from the Materials Project"}, "ground_state": {"method": "r²SCAN", "program": "dft", "energy_above_hull_meV_per_atom": 12, "magnetic_order": "ferrimagnetic"}, "notes_on_the_results": {"notes": ["Spin–orbit coupling is added to the collinear state by second variation. In r²SCAN the spin moments within atomic spheres are Y −0.23, Ti −0.58, Co1 1.71, Co2 1.84, Co3 1.67, Co4 1.82, Co5 1.97, Co6 1.89 μB. The magnetic atoms are taken to be those of Co1, Co2, Co3, Co4, Co5 and Co6.", "The easiest direction is c. Spins along a cost 0.061 meV per magnetic atom more, and along b, the hardest, 0.088. The barrier between the first two is K = 0.66 MJ/m³, to within about 0.04 from the k-points and how they are summed.", "In meV per magnetic atom, the energy along a less that along c is made of +0.064 from spin–orbit coupling in second variation with smearing, −0.003 from removing the smearing and +0.000 from the dipolar fields between the atoms (without a sample's shape). Half the change in each element's spin–orbit energy is Y +0.002, Ti +0.001, Co +0.060. That splits what two elements cause together equally between them, and would add up to the first part if second order were exact.", "Orbital moments are means over a site's atoms, projected on orthogonalised (Löwdin) atomic orbitals, in second variation, and positive where parallel to the atom's spin.", "The dipolar part is summed over the spin density of the run without spin–orbit coupling. It leaves out each atom's field on itself, taking an atom to be all the points that lie nearest to it. With touching spheres as the atoms, it would be +0.001 meV per magnetic atom, in place of +0.000.", "In its projected form, r²SCAN sees the spin density only along the direction that is being tested, so a tilt of the spins away from that direction has no exchange field. Symmetry lets the spins cant when they lie along some of these directions. The projected form leaves out the energy of that canting, which can exceed the whole anisotropy, and reverse its sign.", "The finest k-mesh has 3,000 points. The directions' energies are summed on it by tetrahedra, which have no smearing but converge more slowly with the k-mesh. The density, the spin and orbital moments and the elements' shares have a Gaussian smearing of 0.1 eV. The PAW data and the cutoff, of 561 eV, are the defaults of the DFT code."]}, "run_times": {"this_property": ["r²SCAN single point (13 atoms, 375 k-points, spin-polarised): 2.4 min on 8 vCPUs (Intel Xeon).", "NumPy and SciPy, dipolar sum over the spin density: 9 s on 8 vCPUs (Intel Xeon).", "r²SCAN single point with force-theorem magnetic anisotropy, continued from the converged state (13 atoms, 375 k-points, 3,000-point k-mesh for the non-self-consistent bands, spin-polarised): 14 min on 8 vCPUs (Intel Xeon).", "Together these used 2.2 vCPU-hours."]}}